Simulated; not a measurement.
{"formula": "SrSc2O4", "space_group": "Fd-3m", "property": "band gap", "method": {"name": "HSE06, without phonons or spin–orbit coupling, but for the values that name the coupling", "program": "dft"}, "caution": "The crystal's structure or ground state is in some doubt; see the notes after the results.", "values": {"band_gap_eV": 5.31, "gap_type": "indirect", "valence_top_at": "X", "conduction_bottom_at": "Γ", "least_direct_gap_eV": 5.73, "least_direct_gap_at": "Γ", "band_gap_with_spin_orbit_eV": 5.31}, "structure": {"origin_choice": 2, "cell": {"a": 9.255}, "sites": [["Sr", "8a", 0.125, 0.125, 0.125], ["Sc", "16d", 0.5, 0.5, 0.5], ["O", "32e", 0.2701, 0.2701, 0.2701]], "relaxed_in": "r²SCAN", "starting_structure": "a calculated one from the Materials Project"}, "ground_state": {"method": "r²SCAN", "program": "dft", "energy_above_hull_meV_per_atom": 63, "band_gap_eV": 4.07, "magnetic_order": "none"}, "notes_on_the_results": {"notes": ["Spin–orbit coupling doesn't change the gap in r²SCAN on this structure, and so is taken not to change HSE06's.", "The remaining notes are on the crystal's structure and ground state.", "The crystal lies 63 meV per atom above another structure of this formula, one from the Materials Project in space group Pnma."], "on_the_method": {"known_error": "In our tests on crystals other than halides to which it gave 4 to 6 eV, HSE06 missed 14 measured band gaps by 0.4 eV on average, nearly always too narrow, and 28 edges of absorption by as much, either way."}}, "run_times": {"this_property": ["HSE06 single point with band energies (14 atoms, 3×3×3 k-mesh, bands at 3 k-points): 13 s on 16 vCPUs (AMD EPYC).", "r²SCAN+SOC single point with band energies (14 atoms, 4×4×4 k-mesh, with a search for the band edges over many further k-points): 8 s on 16 vCPUs (AMD EPYC).", "Together these used 5.6 vCPU-minutes.", "Of these, the runs added for a study of the band edges with spin–orbit coupling (methods run: r²SCAN+SOC) used 2.1 vCPU-minutes.", "A calculation may also rest on runs that weren't added for it."]}}